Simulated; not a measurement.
{"formula": "Mg30CdZnO32", "space_group": "P4/mmm", "property": "relaxed structure and formation energy", "method": {"name": "r²SCAN", "program": "dft", "known_error": "On oxides and halides in our tests, it missed measured formation enthalpies by 0.07 eV per atom and volumes by 1% on average. Its competing phases and elements may have used any of our builds. Put on one zero, their energies agreed within 0.13 meV per atom in nine of ten, but about one magnetic run in fifty ended in another state."}, "notes": ["A learned potential took the relaxation's first steps, and DFT finished it. No distortion of lower symmetry was looked for, except any that an order of spins or orbitals brings, so the crystal may be unstable against one.", "The hull is built from a list of measured and predicted phases of these elements, in the same method. Most of those were relaxed by a learned potential and then loosely by DFT, which in a few left the potential's cell as it was.", "A label such as Mg1 counts that element's sites, in the structure's order.", "The formation energy is relative to hcp Mg, hcp Cd, hcp Zn and O₂ molecules.", "Our list of phases has no other structure of this formula, so none was compared.", "The relaxed crystal is itself among the listed phases, one from the Materials Project.", "The gap in r²SCAN is typically 20 to 30% too narrow, by our tests."], "caution": "Some of these results are doubtful; see the notes after them.", "structure": {"cell": {"a": 8.455, "c": 8.458}, "sites": [["Mg", "1a", 0, 0, 0], ["Mg", "1c", 0.5, 0.5, 0], ["Mg", "2e", 0, 0.5, 0.5], ["Mg", "2f", 0, 0.5, 0], ["Mg", "4j", 0.2502, 0.2502, 0], ["Mg", "4k", 0.2524, 0.2524, 0.5], ["Mg", "8s", 0.2524, 0, 0.2477], ["Mg", "8t", 0.2503, 0.5, 0.2498], ["Cd", "1b", 0, 0, 0.5], ["Zn", "1d", 0.5, 0.5, 0.5], ["O", "2g", 0, 0, 0.2364], ["O", "2h", 0.5, 0.5, 0.2463], ["O", "4i", 0, 0.5, 0.248], ["O", "4l", 0.2519, 0, 0], ["O", "4m", 0.2635, 0, 0.5], ["O", "4n", 0.2503, 0.5, 0], ["O", "4o", 0.2492, 0.5, 0.5], ["O", "8r", 0.2499, 0.2499, 0.2505]], "relaxed_in": "r²SCAN", "before_relaxation": {"source": "a calculated one from the Materials Project", "space_group": "P4/mmm", "cell": {"a": 8.567, "c": 8.568}, "sites": [["Mg", "1a", 0, 0, 0], ["Mg", "1c", 0.5, 0.5, 0], ["Mg", "2e", 0, 0.5, 0.5], ["Mg", "2f", 0, 0.5, 0], ["Mg", "4j", 0.25, 0.25, 0], ["Mg", "4k", 0.2521, 0.2521, 0.5], ["Mg", "8s", 0.2522, 0, 0.248], ["Mg", "8t", 0.25, 0.5, 0.2501], ["Cd", "1b", 0, 0, 0.5], ["Zn", "1d", 0.5, 0.5, 0.5], ["O", "2g", 0, 0, 0.2361], ["O", "2h", 0.5, 0.5, 0.2464], ["O", "4i", 0, 0.5, 0.2482], ["O", "4l", 0.2517, 0, 0], ["O", "4m", 0.2638, 0, 0.5], ["O", "4n", 0.2501, 0.5, 0], ["O", "4o", 0.2486, 0.5, 0.5], ["O", "8r", 0.2498, 0.2498, 0.2507]]}}, "values": {"formation_energy_eV_per_atom": -2.861, "energy_above_hull_meV_per_atom": 17, "cohesive_energy_eV_per_atom": 5.12, "band_gap_eV": 4.76, "density_g_per_cm3": 3.9, "volume_Å3_per_atom": 9.45, "magnetic_order": "none", "dimensions_of_bonding": 3, "is_polar": false, "nearest_neighbours_Å": {"Mg–O": 2.0, "Zn–O": 2.12, "Cd–O": 2.23}, "neighbours": {"Mg1, Mg2, Mg3 and Mg4": "6 O at 2.00 to 2.13 Å [MgO₆ octahedron]", "Mg5, Mg6, Mg7 and Mg8": "6 O at 2.09 to 2.14 Å [MgO₆ octahedron, angles 87 to 95°]", "Cd": "6 O at 2.23 Å [CdO₆ octahedron]", "Zn": "6 O (4 at 2.12 and 2 at 2.15 Å) [ZnO₆ octahedron]", "O1 and O5": "5 Mg at 2.00 to 2.14 Å and 1 Cd at 2.23 Å", "O2 and O7": "5 Mg at 2.08 to 2.12 Å and 1 Zn at 2.12 to 2.15 Å", "O3, O4, O6 and O8": "6 Mg at 2.09 to 2.13 Å"}, "shortest_distances_of_other_pairs_Å": {"Mg–Zn": 2.96, "Mg–Mg": 2.96, "Mg–Cd": 3.02}, "lowest_mixture_of_other_formulas": [{"formula": "MgO", "space_group": "Fm-3m", "share_of_atoms": 0.938, "formation_energy_eV_per_atom": -2.973, "structure_is_from": "the Materials Project"}, {"formula": "CdO", "space_group": "Fm-3m", "share_of_atoms": 0.031, "formation_energy_eV_per_atom": -1.257, "structure_is_from": "the Materials Project"}, {"formula": "ZnO", "space_group": "P6_3mc", "share_of_atoms": 0.031, "formation_energy_eV_per_atom": -1.636, "structure_is_from": "the Materials Project"}], "energy_above_that_mixture_meV_per_atom": 17}, "notes_on_the_results": {"notes": ["Through its 6 O, each Mg shares edges with 10 to 12 Mg, 0 to 1 Cd and 0 to 1 Zn, and corners with 2 to 6 Mg (Mg–O–Mg 175 to 180°), 0 to 2 Cd and 0 to 2 Zn. Through its 6 O, Cd shares edges with 12 Mg, and corners with 6 Mg. Through its 6 O, Zn shares edges with 12 Mg, and corners with 6 Mg.", "No moments survive from a start with parallel spins.", "Whether the band gap is direct is left open, since the calculated cell is nearly 32 copies of a smaller one, whose bands it folds together."]}, "run_times": {"relaxation_and_ground_state": ["The learned potential PET-MAD, first guess at the structure, which DFT may not use (64 atoms): 15 s on 4 vCPUs (AMD EPYC).", "r²SCAN single point (64 atoms, 3×3×3 k-mesh, spin-polarised): 15 s on 16 vCPUs (AMD EPYC).", "r²SCAN single point (64 atoms, 5×5×5 k-mesh): 3 s on one H100 GPU.", "r²SCAN relaxation (64 atoms, 3×3×3 k-mesh, 4 steps): 4 s on one H100 GPU.", "r²SCAN single point with band energies (64 atoms, 3×3×3 k-mesh, bands at 52 k-points): 55 s on 4 vCPUs (AMD EPYC 9R45).", "r²SCAN single point with band energies (64 atoms, 3×3×3 k-mesh, bands at 19 k-points): 19 s on 16 vCPUs (AMD EPYC).", "Together these used 14 vCPU-minutes and 7 s of an H100."]}}